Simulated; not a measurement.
{"material": "amorphous Al₂Si₂O₇ on monolayer MoS₂", "family": "amorphous insulators on monolayer channels", "design": {"channel": "MoS2", "host": "Al", "guest": "Si", "share": 0.5, "nitrogen": 0}, "what": "one periodic stack of amorphous Al₂Si₂O₇ and monolayer MoS₂, with two interfaces", "formula": "Al24Mo12H8O88S24Si24", "method": "A stack is periodic, with one perfect trigonal prismatic sheet of 12 formula units between the two faces of a film of the insulator. The film was melted and quenched alone by the learned potential PET-MAD, with every mass set to 25 u, and four hydrogens on each face, which extra anions balance (two H₂O in an oxide). Restraints kept it within 21 Å, the anions apart, and each hydrogen on an anion near its face. That potential, with D3's dispersion, laid the sheet on the film and set the stack's height. Then r²SCAN+rVV10 relaxed its atoms for up to about eight steps at Γ, and r²SCAN at one other k-point lined up the sheet and the film's middle by the potentials at their atoms. The insulator's edges are medians over 6 cells of the glass alone, which PET-MAD quenched and r²SCAN relaxed. They are from PBE0 with 1/ε∞ of exact exchange, in one snapshot of PET-MAD's zero-point and 300 K vibrations. The sheet is cut from the 2H crystal, as r²SCAN+rVV10 relaxes that. Its edges are the free sheet's in HSE06, each moved as spin–orbit coupling moves r²SCAN's. The code is our DFT code, but for the crystal, the spin–orbit shifts and the glass's ε∞, which are VASP's.", "check_against_measurements": {"summary": "This method failed its check, against 20 barriers for holes by photoemission on MoS₂ and WS₂ of one or more layers. A change of insulator was 1.31 eV off (root mean square), where 0.5 was allowed and predicting no change gives 1.28. The values were 1.0 eV off, and the worst, one each of TiO₂ and ZnO, 2.5 eV. Three changes of channel on silica were 0.95 eV off, against 0.57. Six conduction edges by internal photoemission were from 0.4 eV too low to 1.4 eV too high. These figures are from before hydrogen was tethered to the anions in the melt. The channel's gap, which the barrier for electrons subtracts, is unchecked, as are the density, the permittivity and the bonds.", "properties": {}}, "caveats": ["The barriers rest on the dipoles of the film's faces, which the potential and the assumed amount of hydrogen set, and the standard errors leave that out. The potential feels no long-range field, and nothing keeps a film unpolarised. So a stack's barriers are for the film's middle, between faces whose own can differ by 2 eV. An insulator that is grown on a sheet may meet it quite differently, and its screening of the sheet's gap isn't included.", "A stack has a gap if r²SCAN gives it over 0.3 eV at its one k-point. The others are averaged in, and the mean is unsound if they are the majority.", "By our own rule, a cell is partly crystallised if its cations' strongest Bragg peak is over half a perfect crystal's. Glassy ones have 0.15 to 0.4 of it, and some lie between.", "The hybrid's gaps of these glasses can miss those of real films by about 2 eV either way. Silica's is 9.9 eV against a measured 8.9 (Afanas'ev and Stesmans, 2000).", "The quick quench leaves defects in some films, such as molecules of water, or silicon with under four anions."], "against_photoemission": "This very pair wasn't compared. In the check's Al₂O₃ on monolayer MoS₂, the insulator's conduction edge over the channel's valence edge is 0.31 eV above one group's measured value, and the barrier for holes is 0.61 eV below one group's measured value. In the check's Al₂O₃ on multilayer MoS₂, the barrier for holes is within 0.1 eV of the median of 2 series of measurements (whose values span 0.0 eV). In the check's SiO₂ on monolayer MoS₂, the insulator's conduction edge over the channel's valence edge is 1.41 eV above one group's measured value. In the check's SiO₂ on multilayer MoS₂, the insulator's conduction edge over the channel's valence edge is 0.97 eV above one group's measured value. In the check's Al₀.₅₇Hf₀.₄₃O₁.₇₂ on multilayer MoS₂, the barrier for holes is 0.18 eV below one group's measured value. In the check's Al₀.₇₁Hf₀.₂₉O₁.₆₅ on multilayer MoS₂, the barrier for holes is 0.25 eV below one group's measured value. This design may miss by another amount.", "this_stack": {"electron_barrier_ev": 3.063, "hole_barrier_ev": 3.403, "r2scan_gap_at_one_k_point_ev": 2.121}, "mean_of_all_stacks": {"electron_barrier_ev": 2.692, "hole_barrier_ev": 3.774, "percent_with_a_gap": 100.0}, "partly_crystallised": false, "strongest_bragg_peak_of_the_cations": 0.198, "closest_pair_across_without_hydrogen": {"atoms": "S–O", "angstrom": 2.92}, "hydrogens_on_no_anion": 0, "oxygens_with_two_or_more_hydrogens": 1, "silicons_with_under_four_anions": 0, "quench_ps": 13.8, "structure_from_learned_potential": {"lattice_angstrom": [[11.0, 0.0, 0.0], [-5.5, 9.526, 0.0], [0.0, 0.0, 28.785]], "sites_fractional": [["Mo", 0.1753, 0.6693, 0.0463], ["S", 0.8412, 0.3358, 0.9919], ["S", 0.8394, 0.3366, 0.0996], ["Mo", 0.3419, 0.0017, 0.047], ["S", 0.0094, 0.6705, 0.9921], ["S", 0.0085, 0.6687, 0.1], ["Mo", 0.1747, 0.1693, 0.0471], ["S", 0.8419, 0.8372, 0.9929], ["S", 0.8412, 0.8361, 0.1006], ["Mo", 0.3413, 0.5028, 0.0465], ["S", 0.0075, 0.1698, 0.9934], ["S", 0.0075, 0.1704, 0.101], ["Mo", 0.5076, 0.8354, 0.0466], ["S", 0.1748, 0.5026, 0.9925], ["S", 0.1749, 0.5035, 0.1005], ["Mo", 0.5076, 0.336, 0.0463], ["S", 0.1761, 0.0024, 0.9938], ["S", 0.1744, 0.0021, 0.1008], ["Mo", 0.6739, 0.6694, 0.0464], ["S", 0.3399, 0.3351, 0.9925], ["S", 0.342, 0.3369, 0.1007], ["Mo", 0.8406, 0.0032, 0.0469], ["S", 0.5075, 0.6692, 0.9925], ["S", 0.5078, 0.6692, 0.1004], ["Mo", 0.6741, 0.1692, 0.0459], ["S", 0.3418, 0.836, 0.9925], ["S", 0.3413, 0.8348, 0.1007], ["Mo", 0.841, 0.5031, 0.0457], ["S", 0.507, 0.1686, 0.9923], ["S", 0.5088, 0.17, 0.1002], ["Mo", 0.0085, 0.8356, 0.0466], ["S", 0.6737, 0.5033, 0.992], ["S", 0.6746, 0.5037, 0.0998], ["Mo", 0.0076, 0.3368, 0.0466], ["S", 0.6744, 0.0021, 0.9925], ["S", 0.6736, 0.0035, 0.1004], ["O", 0.5415, 0.5581, 0.3946], ["O", 0.9993, 0.8984, 0.206], ["O", 0.1196, 0.7442, 0.3497], ["O", 0.0241, 0.6821, 0.8396], ["O", 0.4986, 0.5347, 0.6804], ["O", 0.2341, 0.4538, 0.7614], ["Si", 0.2112, 0.8346, 0.3063], ["Si", 0.613, 0.1633, 0.4577], ["Al", 0.1239, 0.622, 0.3849], ["O", 0.866, 0.5954, 0.2026], ["O", 0.9709, 0.2106, 0.6405], ["O", 0.9261, 0.0607, 0.4602], ["Al", 0.175, 0.3827, 0.5459], ["O", 0.797, 0.2901, 0.3459], ["O", 0.8172, 0.4411, 0.5669], ["Si", 0.7181, 0.3657, 0.8009], ["O", 0.2286, 0.9342, 0.8841], ["O", 0.2397, 0.4206, 0.4275], ["O", 0.455, 0.6772, 0.4526], ["Si", 0.8029, 0.3959, 0.3866], ["Al", 0.1868, 0.5479, 0.7229], ["O", 0.1594, 0.8702, 0.4633], ["Al", 0.6177, 0.1122, 0.8137], ["Si", 0.2299, 0.772, 0.5828], ["Al", 0.7939, 0.9983, 0.4233], ["Al", 0.9583, 0.7371, 0.2398], ["O", 0.6403, 0.8262, 0.7002], ["O", 0.6518, 0.0456, 0.4319], ["O", 0.6171, 0.3472, 0.1976], ["Al", 0.2768, 0.0446, 0.4673], ["O", 0.1243, 0.642, 0.7603], ["O", 0.0998, 0.6133, 0.5949], ["O", 0.8463, 0.6917, 0.2882], ["Si", 0.7787, 0.4305, 0.2134], ["O", 0.2738, 0.0021, 0.3197], ["O", 0.3316, 0.8906, 0.7764], ["O", 0.6754, 0.2188, 0.5085], ["O", 0.6269, 0.2249, 0.7637], ["O", 0.534, 0.6318, 0.7646], ["O", 0.4209, 0.6062, 0.2793], ["O", 0.7732, 0.2735, 0.6803], ["O", 0.1204, 0.1009, 0.9101], ["Al", 0.1487, 0.2253, 0.6336], ["O", 0.5146, 0.2857, 0.6797], ["Si", 0.4381, 0.3691, 0.6942], ["Si", 0.4318, 0.121, 0.3271], ["O", 0.7629, 0.4205, 0.2741], ["O", 0.078, 0.8692, 0.7548], ["Si", 0.4208, 0.463, 0.2838], ["O", 0.6471, 0.4593, 0.8063], ["Al", 0.2251, 0.2921, 0.7473], ["O", 0.1137, 0.2347, 0.5089], ["Si", 0.9729, 0.0739, 0.5128], ["O", 0.346, 0.8154, 0.2989], ["Al", 0.5996, 0.1918, 0.699], ["Si", 0.9064, 0.2556, 0.6894], ["O", 0.7934, 0.164, 0.2744], ["O", 0.0493, 0.9673, 0.8336], ["O", 0.3436, 0.3906, 0.3344], ["O", 0.5119, 0.1957, 0.2767], ["O", 0.0484, 0.2634, 0.3447], ["Si", 0.3792, 0.8493, 0.6754], ["Si", 0.1832, 0.0487, 0.8678], ["O", 0.1567, 0.8682, 0.5868], ["Si", 0.6772, 0.2844, 0.5606], ["O", 0.3208, 0.182, 0.8462], ["O", 0.7378, 0.4876, 0.3599], ["O", 0.2629, 0.3385, 0.5886], ["O", 0.3563, 0.8142, 0.621], ["O", 0.3691, 0.6912, 0.7018], ["Al", 0.5069, 0.4829, 0.7957], ["O", 0.2814, 0.1037, 0.5349], ["Al", 0.2019, 0.3924, 0.3648], ["O", 0.111, 0.4911, 0.8354], ["O", 0.2468, 0.5264, 0.5111], ["O", 0.0082, 0.3672, 0.5629], ["Al", 0.3887, 0.2887, 0.5509], ["O", 0.0466, 0.4062, 0.6983], ["Al", 0.2519, 0.2909, 0.4654], ["Al", 0.5987, 0.9758, 0.3723], ["O", 0.7145, 0.8194, 0.4228], ["O", 0.5794, 0.4956, 0.304], ["O", 0.4826, 0.9832, 0.8481], ["Si", 0.5608, 0.7044, 0.4104], ["O", 0.5409, 0.2977, 0.5707], ["Al", 0.8708, 0.1981, 0.5875], ["O", 0.5108, 0.7847, 0.3673], ["O", 0.3848, 0.358, 0.242], ["O", 0.8542, 0.9039, 0.7696], ["O", 0.2608, 0.2925, 0.6838], ["Al", 0.7438, 0.9528, 0.7426], ["Si", 0.0308, 0.5608, 0.8111], ["O", 0.882, 0.4603, 0.7865], ["Si", 0.0173, 0.9665, 0.7787], ["O", 0.1249, 0.7991, 0.2588], ["Al", 0.4528, 0.251, 0.2246], ["O", 0.1089, 0.1255, 0.7603], ["O", 0.3122, 0.1005, 0.201], ["O", 0.7799, 0.0326, 0.3626], ["O", 0.6928, 0.3059, 0.4259], ["O", 0.8675, 0.3531, 0.2037], ["O", 0.4485, 0.0867, 0.4553], ["Al", 0.3777, 0.6916, 0.3212], ["Al", 0.163, 0.7327, 0.4876], ["O", 0.4993, 0.0035, 0.6899], ["O", 0.2298, 0.5643, 0.3535], ["O", 0.5461, 0.0688, 0.3378], ["O", 0.3799, 0.7074, 0.8208], ["Si", 0.5204, 0.6705, 0.7121], ["O", 0.2141, 0.6549, 0.4394], ["O", 0.2246, 0.8149, 0.6941], ["O", 0.7096, 0.185, 0.5935], ["Si", 0.9826, 0.5078, 0.5569], ["Al", 0.6866, 0.226, 0.2944], ["Si", 0.7461, 0.5381, 0.3057], ["O", 0.3762, 0.4464, 0.8367], ["Si", 0.2912, 0.5696, 0.4592], ["O", 0.8694, 0.0775, 0.5504], ["Al", 0.5093, 0.4156, 0.3632], ["Al", 0.2802, 0.5247, 0.8209], ["O", 0.1268, 0.0704, 0.6135], ["O", 0.9603, 0.4921, 0.401], ["O", 0.0151, 0.5823, 0.5077], ["O", 0.6067, 0.9574, 0.7827], ["Si", 0.1858, 0.8152, 0.7481], ["O", 0.0157, 0.9606, 0.5311], ["O", 0.3912, 0.3805, 0.5026], ["O", 0.2388, 0.1547, 0.4356], ["O", 0.4098, 0.3507, 0.7511], ["Si", 0.442, 0.8655, 0.8081], ["O", 0.4652, 0.2437, 0.3626], ["Si", 0.143, 0.997, 0.5676], ["O", 0.7131, 0.2668, 0.8436], ["O", 0.8568, 0.1271, 0.7253], ["O", 0.2898, 0.7877, 0.5316], ["Al", 0.8798, 0.1849, 0.328], ["H", 0.9581, 0.8927, 0.1755], ["H", 0.3298, 0.0272, 0.1913], ["H", 0.8524, 0.2758, 0.2247], ["H", 0.1004, 0.9706, 0.205], ["H", 0.326, 0.9611, 0.8768], ["H", 0.3318, 0.2766, 0.8493], ["H", 0.0241, 0.0748, 0.9049], ["H", 0.0982, 0.7524, 0.8592]]}, "structure_after_r2scan": {"lattice_angstrom": [[11.0, 0.0, 0.0], [-5.5, 9.526, 0.0], [0.0, 0.0, 28.785]], "sites_fractional": [["Mo", 0.1776, 0.6668, 0.0447], ["S", 0.844, 0.3335, 0.99], ["S", 0.8432, 0.3344, 0.0981], ["Mo", 0.3441, 0.9996, 0.0452], ["S", 0.0115, 0.6676, 0.9901], ["S", 0.0108, 0.666, 0.0987], ["Mo", 0.1772, 0.1667, 0.0454], ["S", 0.8441, 0.8341, 0.9909], ["S", 0.8444, 0.8335, 0.0994], ["Mo", 0.344, 0.4999, 0.0452], ["S", 0.0099, 0.1666, 0.9914], ["S", 0.0104, 0.1677, 0.0996], ["Mo", 0.5108, 0.8333, 0.045], ["S", 0.1777, 0.4999, 0.9906], ["S", 0.1769, 0.5003, 0.0992], ["Mo", 0.5104, 0.3333, 0.0449], ["S", 0.1778, 0.9998, 0.9916], ["S", 0.1766, 0.999, 0.0992], ["Mo", 0.6769, 0.6666, 0.045], ["S", 0.3434, 0.333, 0.991], ["S", 0.3445, 0.3334, 0.0996], ["Mo", 0.8437, 0.0006, 0.0454], ["S", 0.5102, 0.6664, 0.9907], ["S", 0.5106, 0.6667, 0.0994], ["Mo", 0.6771, 0.1669, 0.0444], ["S", 0.3446, 0.8338, 0.9906], ["S", 0.3438, 0.8327, 0.0993], ["Mo", 0.8439, 0.5006, 0.0441], ["S", 0.5097, 0.1664, 0.9904], ["S", 0.5112, 0.1667, 0.099], ["Mo", 0.0109, 0.8329, 0.0449], ["S", 0.6762, 0.5002, 0.9903], ["S", 0.6777, 0.5003, 0.0986], ["Mo", 0.0103, 0.334, 0.0449], ["S", 0.6774, 0.9997, 0.9907], ["S", 0.6769, 0.001, 0.0993], ["O", 0.5375, 0.5574, 0.3943], ["O", 0.9987, 0.8903, 0.2047], ["O", 0.1138, 0.7405, 0.3511], ["O", 0.0279, 0.6858, 0.8393], ["O", 0.5045, 0.5423, 0.6799], ["O", 0.2422, 0.4605, 0.7611], ["Si", 0.2044, 0.8303, 0.3073], ["Si", 0.6073, 0.1622, 0.4592], ["Al", 0.1172, 0.6177, 0.3858], ["O", 0.8622, 0.5858, 0.2026], ["O", 0.9734, 0.2136, 0.6418], ["O", 0.9182, 0.0615, 0.4623], ["Al", 0.1688, 0.3805, 0.5472], ["O", 0.7889, 0.2852, 0.3467], ["O", 0.8132, 0.44, 0.5694], ["Si", 0.7255, 0.3724, 0.7999], ["O", 0.2352, 0.9405, 0.8819], ["O", 0.2321, 0.4158, 0.4284], ["O", 0.4474, 0.6715, 0.4532], ["Si", 0.7955, 0.3919, 0.3871], ["Al", 0.1938, 0.5543, 0.7234], ["O", 0.1551, 0.867, 0.4644], ["Al", 0.6236, 0.1191, 0.8134], ["Si", 0.2269, 0.7716, 0.5838], ["Al", 0.7863, 0.9958, 0.4252], ["Al", 0.9528, 0.7294, 0.239], ["O", 0.648, 0.8347, 0.6998], ["O", 0.6441, 0.0431, 0.4336], ["O", 0.6074, 0.3433, 0.1988], ["Al", 0.2699, 0.0416, 0.4684], ["O", 0.1324, 0.6489, 0.7606], ["O", 0.0966, 0.6131, 0.5965], ["O", 0.8384, 0.6843, 0.287], ["Si", 0.7694, 0.4218, 0.2135], ["O", 0.2652, 0.9976, 0.3205], ["O", 0.3396, 0.8968, 0.7765], ["O", 0.6749, 0.2212, 0.5094], ["O", 0.6334, 0.2309, 0.7629], ["O", 0.5426, 0.6404, 0.7638], ["O", 0.4145, 0.6023, 0.2802], ["O", 0.7797, 0.2803, 0.6798], ["O", 0.1589, 0.1361, 0.9069], ["Al", 0.1509, 0.2282, 0.6345], ["O", 0.5218, 0.2931, 0.6793], ["Si", 0.445, 0.3766, 0.6936], ["Si", 0.423, 0.1168, 0.3282], ["O", 0.7549, 0.4129, 0.2745], ["O", 0.0855, 0.8758, 0.7569], ["Si", 0.4125, 0.458, 0.2844], ["O", 0.6568, 0.4684, 0.8046], ["Al", 0.2331, 0.2987, 0.7473], ["O", 0.1102, 0.2332, 0.5103], ["Si", 0.9684, 0.0732, 0.5145], ["O", 0.3405, 0.8126, 0.3004], ["Al", 0.6053, 0.1975, 0.6986], ["Si", 0.9124, 0.2624, 0.6904], ["O", 0.7828, 0.1554, 0.276], ["O", 0.0552, 0.9789, 0.8346], ["O", 0.3371, 0.3875, 0.3354], ["O", 0.5036, 0.1905, 0.2777], ["O", 0.0408, 0.2613, 0.3454], ["Si", 0.3833, 0.855, 0.6754], ["Si", 0.1972, 0.0602, 0.8654], ["O", 0.1533, 0.8676, 0.5874], ["Si", 0.6734, 0.2834, 0.5619], ["O", 0.3344, 0.1832, 0.8393], ["O", 0.7292, 0.4819, 0.3598], ["O", 0.2621, 0.339, 0.5885], ["O", 0.3551, 0.8162, 0.6212], ["O", 0.3752, 0.6986, 0.7018], ["Al", 0.516, 0.4917, 0.7949], ["O", 0.2768, 0.1027, 0.5352], ["Al", 0.1951, 0.3886, 0.3656], ["O", 0.1176, 0.496, 0.835], ["O", 0.2413, 0.5226, 0.512], ["O", 0.0035, 0.3662, 0.5646], ["Al", 0.3857, 0.2883, 0.5507], ["O", 0.0535, 0.4131, 0.6985], ["Al", 0.2466, 0.2871, 0.4659], ["Al", 0.5911, 0.9727, 0.3739], ["O", 0.7068, 0.8173, 0.4251], ["O", 0.5716, 0.4897, 0.304], ["O", 0.4913, 0.9896, 0.8482], ["Si", 0.5545, 0.7017, 0.4112], ["O", 0.5365, 0.2963, 0.5713], ["Al", 0.8664, 0.1973, 0.59], ["O", 0.5037, 0.7817, 0.3687], ["O", 0.3744, 0.3504, 0.2434], ["O", 0.8608, 0.9104, 0.7694], ["O", 0.2675, 0.2988, 0.6835], ["Al", 0.7501, 0.9597, 0.743], ["Si", 0.0372, 0.5658, 0.811], ["O", 0.8899, 0.4647, 0.7856], ["Si", 0.0237, 0.974, 0.7795], ["O", 0.1173, 0.7913, 0.2599], ["Al", 0.4434, 0.2449, 0.2253], ["O", 0.1158, 0.132, 0.7598], ["O", 0.3045, 0.0934, 0.2019], ["O", 0.7723, 0.0298, 0.3647], ["O", 0.6855, 0.3032, 0.4265], ["O", 0.8518, 0.3382, 0.2036], ["O", 0.443, 0.0874, 0.4574], ["Al", 0.3716, 0.6878, 0.3222], ["Al", 0.1576, 0.7295, 0.4886], ["O", 0.5047, 0.0096, 0.689], ["O", 0.2239, 0.5608, 0.3547], ["O", 0.5374, 0.065, 0.3395], ["O", 0.3869, 0.7133, 0.821], ["Si", 0.5279, 0.679, 0.7116], ["O", 0.2063, 0.6496, 0.4405], ["O", 0.23, 0.8228, 0.6947], ["O", 0.7037, 0.1823, 0.5946], ["Si", 0.9785, 0.5068, 0.5589], ["Al", 0.6774, 0.2195, 0.2953], ["Si", 0.738, 0.5318, 0.3052], ["O", 0.3847, 0.4528, 0.8357], ["Si", 0.2839, 0.5647, 0.4599], ["O", 0.8683, 0.078, 0.5532], ["Al", 0.5045, 0.4132, 0.3636], ["Al", 0.2875, 0.5306, 0.821], ["O", 0.1264, 0.0726, 0.6142], ["O", 0.9529, 0.4881, 0.4016], ["O", 0.0102, 0.5803, 0.5095], ["O", 0.6139, 0.9642, 0.7825], ["Si", 0.1928, 0.8218, 0.749], ["O", 0.0117, 0.9594, 0.532], ["O", 0.389, 0.3769, 0.5016], ["O", 0.2284, 0.1483, 0.4365], ["O", 0.4179, 0.3589, 0.7505], ["Si", 0.45, 0.8717, 0.8084], ["O", 0.4566, 0.2403, 0.3634], ["Si", 0.1396, 0.9968, 0.5684], ["O", 0.7187, 0.2743, 0.843], ["O", 0.8618, 0.1355, 0.7269], ["O", 0.2846, 0.7838, 0.5324], ["Al", 0.8717, 0.1795, 0.329], ["H", 0.9551, 0.8917, 0.1754], ["H", 0.3259, 0.0273, 0.1876], ["H", 0.8383, 0.262, 0.2247], ["H", 0.0996, 0.9642, 0.2046], ["H", 0.3332, 0.9659, 0.8764], ["H", 0.3481, 0.2777, 0.8445], ["H", 0.0612, 0.1065, 0.9107], ["H", 0.1011, 0.7589, 0.8585]]}, "definitions": "The barrier for holes is the channel's valence edge less the insulator's, and that for electrons is the insulator's conduction edge less the channel's. By our own rule, the glass's valence edge passes over one filled level for every 20 anions, which in oxides usually puts it 0.2 to 0.7 eV under the highest, and with nitrogen can put it further. Its conduction edge passes over up to as many empty levels that are spread over fewer than ten atoms.", "run_times": ["r²SCAN and HSE06 on the channel in our DFT code, 2 runs (3 to 12 atoms): 8 to 30 s each on 16 vCPUs (AMD EPYC, Intel Xeon).", "melt, quench and vibrations of the glass with PET-MAD, 6 runs (121 atoms): 1,973 to 2,787 s each on 4 vCPUs (AMD EPYC).", "r²SCAN relaxation of the glass in our DFT code, 6 runs (121 atoms): 88 to 274 s each on 16 vCPUs (AMD EPYC).", "levels of the glass in our DFT code, once with HSE06 and twice with dielectric-dependent PBE0, 6 runs (121 atoms): 221 to 248 s each on 16 vCPUs (AMD EPYC).", "melt and quench of the film with PET-MAD, 16 runs (144 atoms): 880 to 1,830 s each on 4 vCPUs (AMD EPYC, Intel Xeon).", "relaxation of the sheet on the film with PET-MAD and D3, 16 runs (180 atoms): 346 to 1,349 s each on 4 vCPUs (AMD EPYC, Intel Xeon).", "r²SCAN+rVV10 relaxation of the stack in our DFT code, 16 runs (180 atoms): 44 to 125 s each on 16 vCPUs (AMD EPYC, Intel Xeon)."]}